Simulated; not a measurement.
{"formula": "Ca2Cu4AlSi3", "space_group": "P-4m2", "property": "plasma frequency and Fermi velocity", "method": {"name": "r²SCAN", "program": "The DFT code and BoltzTraP2 26.3.1", "known_error": "In our tests on 28 metals, its plasma frequencies missed the measured ones by 13% in the median and were mostly too high, most of all in the magnets Fe and FeSn, at 1.7 and 2.6 times the measured."}, "notes": ["BoltzTraP2 interpolated the bands from 780 irreducible k-points. The sums over the Fermi surface are at 300 K, without spin–orbit coupling. The plasma frequency is Drude's, unscreened. All electrons are taken to have one mean free path λ, which isn't calculated. Correlations that make electrons heavier are left out."], "values": {"plasma_frequency_eV": 5.77, "rms_fermi_velocity_1e5_m_per_s": 7.71, "resistivity_times_mean_free_path_1e-16_ohm_m2": 11.7, "lowest_plasma_frequency_eV": 5.64, "highest_plasma_frequency_eV": 5.83, "resistivity_times_mean_free_path_along_best_axis_1e-16_ohm_m2": 10.9, "resistivity_times_mean_free_path_along_worst_axis_1e-16_ohm_m2": 13.5}, "structure": {"cell": {"a": 3.999, "c": 10.161}, "sites": [["Ca", "2g", 0, 0.5, 0.242], ["Cu", "1a", 0, 0, 0], ["Cu", "1b", 0.5, 0.5, 0], ["Cu", "2g", 0, 0.5, 0.6388], ["Al", "1c", 0.5, 0.5, 0.5], ["Si", "1d", 0, 0, 0.5], ["Si", "2g", 0, 0.5, 0.8719]], "relaxed_in": "r²SCAN", "starting_structure": "a calculated one from the Alexandria database"}, "ground_state": {"method": "r²SCAN", "program": "dft", "energy_above_hull_meV_per_atom": 25, "magnetic_order": "none"}, "notes_on_the_results": {"notes": ["The plasma frequency is 5.83 eV in the ab plane and 5.64 along c, with a root mean square of 5.77. On their own k-mesh, these sums have 0.35 states per eV and atom at the Fermi level.", "The resistivity times λ is 10.9 × 10⁻¹⁶ Ω m² in the ab plane and 13.5 along c, with a harmonic mean of 11.7."]}, "run_times": {"this_property": ["r²SCAN single point with band energies (10 atoms, 294 k-points, bands at 56 k-points): 20 s on 4 vCPUs (AMD EPYC).", "r²SCAN single point with band energies, 6 runs (10 atoms, 294 k-points): from 13 s (bands at 140 k-points) to 26 s (bands at 320 k-points) on 16 vCPUs (AMD EPYC), summing to 2.0 min.", "BoltzTraP2, band interpolation and Boltzmann transport, 4 runs (10 atoms, 6 bands): from 8 s (140 irreducible k-points) to 14 s (780 irreducible k-points) on 4 vCPUs (AMD EPYC), summing to 43 s.", "Together these used 36 vCPU-minutes."]}}